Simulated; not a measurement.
{"subject": "Segregation of Ta in place of Si to the coincidence interface of Si-terminated CoSi2(111) with β-Si3N4(0001)", "series": ["Guests in place of Si at the coincidence interface of Si-terminated CoSi2(111) with β-Si3N4(0001), in which the guest changes", "Ta in place of Si at the interfaces of CoSi2 (fluorite), in which the other material or the faces that meet changes"], "method": "Plane-wave PAW r²SCAN in our DFT code, at a cutoff of 510 eV, with no spin–orbit coupling, zero-point energy or entropy. The periodic cell has 116 sites and one guest for every 0.49 nm² of the interface, 7.5 Å from its images. Its size is fixed, and its second interface, whose atoms are held, is 15.3 Å away across the CoSi2. The learned potential PET-MAD proposed forms at the interface from 36 starts. r²SCAN relaxed 4 of those forms, mostly the likeliest to be lowest. The perfect crystal, in a cell of 96 sites, was searched likewise. Throughout, the perfect crystal included, the guest replaces one Si atom. It may prefer another sort of site, which isn't compared here. A guest beside a vacancy wasn't tried, and a large one may lie lower there. Nor was it tried on the sites of the Si3N4 or inside that, where it may lie lower. Relaxations ran to 0.015 eV/Å, looser than the program's default, on 6 k-points with a Gaussian smearing of 0.25 eV. Each energy is a single point on 42 k-points, at a smearing of 0.15 eV, with a search for lower electronic states, extrapolated to no smearing. In those the program solves a few k-points and interpolates to the rest, which isn't its default, and the search's trials take a coarser mesh. The other cells' meshes are about as dense. The other methods are such single points on r²SCAN's lowest structures, scaled to their own volume of CoSi2: PBEsol (480 eV, lengths × 0.9993) and RPBE (480 eV, lengths × 1.0144). Neighbours are an element's atoms up to 1.25 times as far as its nearest. A segregation energy is a form's energy less that of the guest's lowest form in the perfect crystal, so a negative one means that the interface binds it. Whether the guest would dissolve or precipitate isn't tested.", "known_errors": "In our tests on 6 cases at interfaces, twice the area moved the lowest segregation energy by 0.04 eV on average (8% of the mean size, and at most 0.11 eV), and the change in the work of separation by 0.07 eV on average (8% of the mean size, and at most 0.18 eV). Harder searches on other potentials found a form over 0.05 eV lower, in the bulk or at the interface, in none of 20 random cases, and on the faces in 4 of 20. None of those tests had a compound wire or SiO2. ", "lab_check": "Too few measurements could be compared to pass or fail our segregation energies at interfaces. Against the only one, a loosely measured enthalpy at Al's interface with Al₂O₃, r²SCAN bound the guest too weakly, by 57% of the measured size.", "clean_interface": {"method": "r²SCAN", "surface_cells_of_wire_and_partner": [4, 1], "angle_between_their_shortest_lattice_vectors_deg": 0.0, "wire_strain_percent": 0, "partner_principal_strains_percent": [-1.2, -1.2], "wire_thickness_A": 15.3, "partner_thickness_A": 11.9, "wire_atoms_in_a_full_layer": 12, "wire_atoms_added_at_the_interface": 0, "wires_outer_layers": [{"atoms": 12, "spacing_from_the_partners_first_layer_A": 2.38}], "pairs_across_the_interface": {"Co-N": {"shortest_A": 2.93}, "Co-Si": {"shortest_A": 2.3, "within_2.84_A": {"pairs_per_nm2": 6.1, "mean_A": 2.3}}, "Si-N": {"shortest_A": 1.77, "within_2.18_A": {"pairs_per_nm2": 8.2, "mean_A": 1.8}}, "Si-Si": {"shortest_A": 2.6, "within_2.66_A": {"pairs_per_nm2": 6.1, "mean_A": 2.6}}}, "a_layer_of_the_wire": "It has 3 planes, over which its values are means. The outermost plane is 1.64 Å from the partner's first layer.", "work_of_separation_J_m2": 3.08, "work_of_parting_one_layer_within_the_wire_J_m2": 3.13, "found_by": "learned potentials' searches over translations and the number of the wire's formula units, with the lowest forms relaxed in r²SCAN. The orientation and termination were chosen, and the interface was kept sharp."}, "doubts": ["Some of these results are doubtful; see the notes after them."], "in_the_perfect_crystal": [{"form": "in place of Si", "r²SCAN": {"site_without_the_guest": {"neighbours": "4 Co at a mean 2.30 Å and 6 Si at a mean 2.66 Å", "Voronoi_volume_A3": 13.5}, "guest_to_neighbours_A": {"Co": [2.36, 2.36, 2.36, 2.36], "Si": [2.71, 2.71, 2.71, 2.71, 2.71, 2.71]}, "guest_Voronoi_volume_A3": 14.4, "largest_move_of_the_host_A": 0.06, "guest_Bader_charge_e": 1.37, "guest_Hirshfeld_moment_muB": 0.0}, "PBEsol": {"guest_Hirshfeld_moment_muB": 0.0}, "RPBE": {"guest_Hirshfeld_moment_muB": 0.0}}], "at_the_interface": [{"form": "in place of Si, 0.7 Å from the plane", "such_places_per_nm2": 6.13, "r²SCAN": {"site_without_the_guest": {"neighbours": "1 N at a mean 1.77 Å and 3 Co at a mean 2.32 Å", "Voronoi_volume_A3": 13.2}, "guest_to_neighbours_A": {"N": [1.96], "Co": [2.36, 2.38, 2.39], "Si": [2.6, 2.78, 2.86, 2.86, 2.89, 3.19]}, "guest_Voronoi_volume_A3": 14.7, "largest_move_of_the_host_A": 0.22, "guest_Bader_charge_e": 1.6, "guest_Hirshfeld_moment_muB": 0.0, "segregation_energy_eV": -0.2}, "PBEsol": {"guest_Hirshfeld_moment_muB": 0.0}, "RPBE": {"guest_Hirshfeld_moment_muB": 0.0}}, {"form": "in place of Si, 2.3 Å from the plane", "such_places_per_nm2": 6.13, "r²SCAN": {"site_without_the_guest": {"neighbours": "4 Co at a mean 2.31 Å and 6 Si at a mean 2.65 Å", "Voronoi_volume_A3": 13.2}, "guest_to_neighbours_A": {"Co": [2.33, 2.36, 2.39, 2.6], "Si": [2.52, 2.66, 2.69, 2.71, 2.78, 2.82]}, "guest_Voronoi_volume_A3": 14.4, "largest_move_of_the_host_A": 0.29, "guest_Bader_charge_e": 1.31, "guest_Hirshfeld_moment_muB": 0.0, "segregation_energy_eV": -0.03}}, {"form": "in place of Si, 2.2 Å from the plane (the roomiest site)", "such_places_per_nm2": 2.04, "r²SCAN": {"site_without_the_guest": {"neighbours": "4 Co at a mean 2.31 Å and 6 Si at a mean 2.66 Å", "Voronoi_volume_A3": 13.6}, "guest_to_neighbours_A": {"Co": [2.35, 2.35, 2.35, 2.4], "Si": [2.71, 2.71, 2.71, 2.73, 2.73, 2.73]}, "guest_Voronoi_volume_A3": 14.4, "largest_move_of_the_host_A": 0.07, "guest_Bader_charge_e": 1.36, "guest_Hirshfeld_moment_muB": 0.0, "segregation_energy_eV": -0.01}}, {"form": "off its site, 2.9 Å from the plane, with one Si site (the tightest) left empty 1.8 Å away", "such_places_per_nm2": 2.04, "r²SCAN": {"site_without_the_guest": {"neighbours": "1 N at a mean 1.86 Å, 3 Co at a mean 2.24 Å and 6 Si at a mean 2.55 Å", "Voronoi_volume_A3": 11.5}, "guest_off_that_site_A": 1.82, "guest_to_neighbours_A": {"Si": [2.44, 2.44, 2.44, 2.53, 2.53, 2.53, 2.6], "Co": [2.62, 2.63, 2.63, 2.71, 2.71, 2.71]}, "guest_Voronoi_volume_A3": 12.2, "largest_move_of_the_host_A": 0.26, "guest_Bader_charge_e": 1.11, "guest_Hirshfeld_moment_muB": 0.0, "segregation_energy_eV": 1.14}}], "lowest_form": {"segregation_energy_eV": {"r²SCAN": -0.2, "PBEsol": -0.1, "RPBE": -0.08}, "agreement": "The methods agree on the sign. In r²SCAN, PBEsol and RPBE the interface binds the guest. They span 0.12 eV, or 60% of the largest.", "second_code": "On the same structures and the relaxations' k-points, VASP's r²SCAN differs from our DFT code's by +0.006 eV, or 3.0% of the value."}, "cohesion": {"method": "The cell is parted between its two materials by 13 Å of vacuum, with a dipole correction, and relaxed. The change in the work of separation is the guest's energy on the faces less that in its lowest form at the interface (Rice and Wang's measure), so a positive one strengthens it and a negative one embrittles it. This is ideal brittle parting, with no plasticity, and it matters only as far as the guest gathers there. r²SCAN relaxed 5 of the potential's forms on the faces. The two materials stay joined at the cell's second interface.", "lab_check": "This sort missed its lab check, of the sign of a guest's effect on adhesion. With the guest in the lowest form that counted on either face, r²SCAN (in some cases r²SCAN+rVV10) had the right sign in 12 of 13 cases where it lowers a measured adhesion, and in 6 of 11 where it raises one (3 of 11 before we found values on oxides' faces unsound, and stopped counting them). With the guest kept on the wire's face those were 9 of 13 and 9 of 11. Most of the measurements are loose, and a bare face can be far more reactive than a real one.", "doubts": ["Some of these results are doubtful; see the notes after them."], "with_the_guest_on_the_face_of_the_wire": {"form": "in place of Si, 2.9 Å beneath the outermost plane of the face of CoSi2", "r²SCAN": {"site_without_the_guest": {"neighbours": "4 Co at a mean 2.30 Å and 6 Si at a mean 2.66 Å", "Voronoi_volume_A3": 13.5}, "guest_to_neighbours_A": {"Co": [2.36, 2.37, 2.37, 2.37], "Si": [2.69, 2.69, 2.69, 2.74, 2.74, 2.75]}, "guest_Voronoi_volume_A3": 14.5, "largest_move_of_the_host_A": 0.15, "guest_Bader_charge_e": 1.37, "guest_Hirshfeld_moment_muB": 0.0, "change_in_work_function_eV": 0.02, "segregation_energy_eV": -0.44}, "PBEsol": {"guest_Hirshfeld_moment_muB": 0.0}, "RPBE": {"guest_Hirshfeld_moment_muB": 0.0}, "change_in_work_of_separation_eV_per_guest": {"r²SCAN": -0.23, "PBEsol": -0.31, "RPBE": -0.29}}, "with_the_guest_on_the_face_of_the_other_material": {"form": "0.8 Å beyond the outermost plane of the face of Si3N4, with one Si site left empty on the other face", "r²SCAN": {"site_without_the_guest": {"neighbours": "3 Co at a mean 2.27 Å and 3 Si at a mean 2.60 Å"}, "guest_to_neighbours_A": {"N": [1.77]}, "largest_move_of_the_host_A": 1.26, "guest_Bader_charge_e": 1.39, "guest_Hirshfeld_moment_muB": 0.99, "change_in_work_function_eV": -1.86}, "PBEsol": {"guest_Hirshfeld_moment_muB": 0.98}, "RPBE": {"guest_Hirshfeld_moment_muB": 1.01}}, "notes_on_the_results": {"doubts": ["Relaxed again without the guest, the host of the form on the Si3N4 ends in another form, 0.19 eV below the clean parted cell in r²SCAN. The guest's energies there count from that host. If it takes that form only once the guest has gone, they're too high by as much.", "So its faces are metastable, and the value of a guest that disturbs them is unsure by up to about 0.8 eV.", "The bare Si3N4 is rough and soft. "]}}, "structure": {"about": "The lowest form at the interface, relaxed in r²SCAN, in Å, from the guest outwards. The interface is normal to z.", "cell": [[7.517, 0.0, 0.0], [-3.759, 6.51, 0.0], [3.759, -2.17, 27.273]], "atoms": "Ta 0.00 0.00 0.00; N -0.80 0.08 1.79; Co 0.18 -2.13 -1.00; Co -1.77 1.39 -0.77; Co 1.99 1.05 -0.80; Si -1.67 -0.94 -1.76; Si 0.21 2.29 -1.56; Si -2.11 1.15 1.55; Si 2.10 -1.07 -1.63; Si 2.28 0.89 1.54; Si 0.03 -0.36 3.17; N 1.58 0.37 3.07; Si -3.55 0.10 -0.36; Si 2.10 -2.95 0.00; N 0.18 -2.05 3.12; Si -1.71 1.25 -3.14; N 2.49 -2.35 1.63; Si 0.16 -2.04 -3.26; N -3.60 0.12 1.50; Si 2.02 1.18 -3.13; N -2.20 2.05 3.05; Co -1.72 -0.92 -3.97; Si 1.72 -2.76 3.09; Si -1.21 -3.03 3.08; Co 0.17 2.29 -3.89; Co 2.08 -0.99 -3.90; Si -3.73 2.22 -1.66; N -0.80 0.15 4.59; Si 4.08 -1.71 1.50; Si 0.19 0.13 -4.68; Co 4.16 -2.08 -0.77; Si -2.20 1.14 4.52; Si 2.38 0.82 4.52; Si 3.96 -2.07 -3.12; N 2.57 -2.29 4.53; N 2.54 2.52 4.53; Co -3.62 2.29 -3.92; N -4.99 2.59 1.64; Si -3.60 0.13 -4.70; N 3.95 0.12 4.50; Si -1.71 3.36 -4.68; Si -0.01 -0.34 6.03; N 4.89 -2.06 3.02; N 1.56 0.36 5.98; Si -5.31 3.24 0.00; Si 4.13 -1.58 4.50; N 0.19 -2.04 6.01; Si -1.71 -0.96 -6.24; Si 2.06 -0.96 -6.21; Si 0.18 2.30 -6.20; N -2.18 2.08 5.97; Si 1.76 -2.72 5.99; Si -1.19 -3.06 5.99; Co 0.18 0.13 -6.97; N -0.80 0.15 7.47; Si -3.58 2.30 -6.22; Si -2.20 1.16 7.43; Si 2.38 0.81 7.44; Co -3.59 0.13 -6.99; Co -1.70 3.39 -6.97; Si -5.49 3.40 -4.69; Si 0.18 -2.04 -7.73; N 4.93 -2.06 5.96; Si -1.70 1.22 -7.73; Si 2.05 1.21 -7.74; N 2.58 -2.27 7.45; N 2.55 2.52 7.45; N 3.95 0.13 7.42; Si 4.15 -1.57 7.42; Si 3.94 -2.04 -7.73; Si 0.00 -0.34 8.92; N 1.57 0.37 8.89; N 0.19 -2.03 8.92; Si 0.16 0.13 -9.26; N -2.17 2.08 8.89; Si 1.76 -2.72 8.91; Co -5.46 3.38 -6.98; Si -3.58 0.13 -9.27; Si -1.68 3.42 -9.25; Co 0.18 -2.04 -10.03; Co -1.73 1.26 -10.03; Co 2.04 1.17 -10.03; N 4.93 -2.05 8.89; N -0.78 0.13 10.37; Si -2.18 1.12 10.33; Si 2.40 0.85 10.33; N 2.55 -2.27 10.37; Si 0.18 2.30 -10.70; Si -1.65 -0.92 -10.79; Co 3.99 -2.03 -10.03; Si 2.07 -1.00 -10.79; N 3.95 0.14 10.33; Si 4.10 -1.56 10.33; Si -5.44 3.37 -9.26; Si 6.33 -3.05 8.91; Si -3.63 2.32 -10.79; N 1.61 0.42 11.77; Si 0.03 -0.22 11.88; N 0.19 -2.03 11.88; N -2.15 2.02 11.77; Si 1.84 -2.80 11.88; Si -1.78 1.37 -12.28; Si 1.99 1.07 -12.28; Si 0.19 -2.03 -12.37; N 6.32 -3.96 10.37; N 4.87 -2.03 11.77; Si -3.40 -2.03 -12.28; Co 0.19 2.31 -12.95; Co -1.54 -0.73 -13.13; Co 2.19 -1.19 -13.13; Si 1.97 1.05 13.39; Si -1.79 1.39 13.39; Si 6.22 -3.08 11.88; Co -3.84 2.32 -13.13; Si -3.57 0.14 -13.53; Si 4.15 -2.03 13.39"}, "notes_on_the_results": {"doubts": ["This cell is only 7.5 Å wide, so its energies depend on the coverage. "]}, "run_times": ["relaxations with the learned potential PET-MAD, which propose the guest's sites, 3 runs (96 to 116 atoms): 79 to 221 s each on 16 vCPUs (AMD EPYC).", "r²SCAN relaxation in our DFT code, 18 runs (96 to 116 atoms): 70 to 639 s each on 8 vCPUs (AMD EPYC, AMD EPYC 9755, Intel Xeon, Intel Xeon 6975P-C).", "r²SCAN single point, with a search for lower electronic states, in our DFT code, 7 runs (96 to 116 atoms): 477 to 1,073 s each on 8 vCPUs (AMD EPYC, AMD EPYC 9755, Intel Xeon).", "PBEsol stresses of the perfect crystal, for its lattice, in our DFT code (3 atoms): 6 s on 16 vCPUs (AMD EPYC).", "PBEsol single point, with a search for lower electronic states, in our DFT code, 4 runs (96 to 116 atoms): 275 to 537 s each on 8 vCPUs (AMD EPYC, AMD EPYC 9755, Intel Xeon).", "RPBE stresses of the perfect crystal, for its lattice, in our DFT code (3 atoms): 6 s on 16 vCPUs (AMD EPYC).", "RPBE single point, with a search for lower electronic states, in our DFT code, 4 runs (96 to 116 atoms): 225 to 516 s each on 8 vCPUs (AMD EPYC, AMD EPYC 9755).", "r²SCAN single point, with a search for lower electronic states, in our DFT code (116 atoms): 40 s on one H200.", "r²SCAN single point, with a search for lower electronic states, in our DFT code, 2 runs (116 atoms): 585 to 743 s each on 16 vCPUs (Intel Xeon, Intel Xeon 6975P-C).", "r²SCAN single point, with a search for lower electronic states, in our DFT code, 3 runs (116 atoms): 34 to 67 s each on one H100.", "PBEsol single point, with a search for lower electronic states, in our DFT code (116 atoms): 233 s on 16 vCPUs (AMD EPYC).", "PBEsol single point, with a search for lower electronic states, in our DFT code (116 atoms): 23 s on one H200.", "RPBE single point, with a search for lower electronic states, in our DFT code (116 atoms): 524 s on 16 vCPUs (Intel Xeon).", "RPBE single point, with a search for lower electronic states, in our DFT code (116 atoms): 22 s on one H200.", "PBEsol single point, with a search for lower electronic states, in our DFT code, 2 runs (116 atoms): 21 to 25 s each on one H100.", "RPBE single point, with a search for lower electronic states, in our DFT code, 2 runs (116 atoms): 27 to 38 s each on one H100."]}